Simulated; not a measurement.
{"material": "amorphous Si₈₈H₁₂ at 2.372 g/cm³", "family": "covalent amorphous films", "design": {"base": "Si", "second": "H", "second_percent": 12, "third": null, "third_percent": 0, "fourth": null, "fourth_percent": 0, "packing": 104}, "nominal_atomic_percent": {"H": 12.0, "Si": 88.0}, "method": "One cell of this glass, which learned potentials quenched from the melt and DFT then relaxed. One cell's values scatter about the glass's. Springs hindered gas molecules from forming while it was hot, and where there is Si they also hinder any O from bonding to C or H. The density is an input. So fast a quench leaves far more dangling bonds than a real film has, and the composition may really crystallise or unmix. VASP then calculated the cells in r²SCAN+rVV10 at one k-point, without spin. A cell counts as relaxed if no force is over 0.15 eV/Å. A learned potential proposes how the ions follow a strain or a field, and directions in which it slides are pinned. That can leave one cell's modulus a fifth too high. The moduli are Voigt's averages, an upper bound. Neighbours are counted within 0.4 Å of the sum of their covalent radii but not across four-membered rings, and their means are over the atoms other than hydrogen. The mean bond length averages each kind of bond's median, and leaves out bonds to hydrogen. The formation energy is from the elements' crystals and molecules, whose runs had their own cutoff and k-meshes, with no correction. The electrons' responses are plain r²SCAN's. The spectrum is of independent electrons on a finer mesh, with the empty bands raised by HSE06's shift. The index is at 633 nm, from ε∞ in a finite field, with that spectrum's dispersion. A defect's absorption can pull a cell's index below √ε∞.", "check_against_measurements": {"summary": "Against measurements on deposited films, at their measured densities, this method's mean error, and its root-mean-square error in a change, were: Young's modulus 15% high and 31% (9 cases, and 4 with no value); index 31% high and 76% (10 cases, and 7 with no value); dielectric constant κ 4% low and 23% (13 cases, and 1 with no value). Over amorphous materials of all sorts, they were 1% high and 2% for 50 bond lengths, and 1% high and 13% for 53 coordination numbers. The index did no better than predicting no change. No formation energy or thermal conductivity was compared.", "properties": {"Young's modulus": {"bar": "missed, with an error in a change of 31%, against a bar of 22% and 143% for predicting no change", "least_change_taken_as_resolved": "37%"}, "dielectric constant κ": {"bar": "missed, with an error in a change of 23%, against a bar of 15% and 40% for predicting no change", "least_change_taken_as_resolved": "27%"}, "mean bond length": {"bar": "missed, with an error in a change of 2.7% among films, against a bar of 2% and 22% for predicting no change", "least_change_taken_as_resolved": "4%"}, "mean coordination number": {"bar": "missed, with an error in a change of 13% (15% among films), against a bar of 10% and 69% for predicting no change", "least_change_taken_as_resolved": "17%"}}, "failed": {"refractive index": "an error in a change of 76%, against a bar of 3.5% and 18% for predicting no change"}}, "atoms_in_the_cell": {"H": 14, "Si": 98}, "density_g_per_cm3": 2.372, "youngs_modulus_gpa": 115.852, "mean_coordination": 4.01, "mean_bond_length_angstrom": 2.33, "formation_energy_ev_per_atom": 0.249, "pressure_gpa": 4.02, "bulk_modulus_gpa": 79.886, "shear_modulus_gpa": 46.035, "hse06_gap_between_levels_at_gamma_ev": 0.551, "failures": ["It gave no response to a field. Its ε∞ was very uneven or far too large, as a level in the gap can make it, and is left out."], "structure_from_the_learned_potential": {"cubic_cell_side_angstrom": 12.465, "positions_angstrom": {"H": [[8.762, 12.086, 0.518], [12.089, 8.547, 11.522], [10.378, 7.551, 10.222], [7.065, 1.562, 10.957], [9.626, 10.292, 1.664], [2.831, 6.799, 1.257], [3.775, 4.93, 0.665], [7.701, 8.29, 2.164], [7.727, 7.41, 4.169], [9.521, 7.366, 1.946], [7.124, 11.833, 11.502], [8.688, 7.184, 11.055], [3.752, 6.35, 11.18], [9.895, 6.38, 0.137]], "Si": [[12.242, 2.942, 5.82], [6.803, 0.086, 6.295], [9.111, 4.46, 4.473], [8.468, 2.053, 11.02], [4.021, 3.489, 10.171], [1.427, 10.975, 11.899], [3.119, 5.386, 4.619], [5.217, 10.86, 3.539], [8.658, 9.754, 6.026], [2.829, 3.506, 3.293], [0.75, 3.977, 0.255], [0.458, 0.716, 2.262], [5.604, 6.762, 12.144], [1.062, 6.4, 4.573], [4.279, 11.124, 0.338], [2.708, 9.761, 6.392], [0.02, 6.436, 2.541], [10.114, 11.57, 6.672], [4.581, 7.255, 4.291], [9.342, 1.16, 0.427], [10.297, 8.739, 9.335], [3.47, 4.479, 6.77], [2.91, 3.752, 0.976], [3.241, 12.114, 3.747], [5.02, 8.879, 0.637], [1.564, 7.59, 1.297], [9.929, 1.675, 9.277], [7.489, 7.945, 11.477], [4.147, 8.92, 2.756], [6.783, 5.743, 1.49], [9.198, 0.124, 3.373], [4.583, 9.546, 9.46], [8.899, 5.38, 0.601], [10.803, 12.055, 8.837], [9.881, 6.153, 5.822], [12.137, 11.51, 5.507], [0.68, 2.677, 3.626], [0.959, 7.882, 11.578], [3.906, 0.143, 11.019], [5.924, 12.098, 1.667], [12.097, 5.34, 6.037], [4.661, 7.65, 8.04], [5.155, 1.577, 5.697], [6.171, 4.4, 9.863], [2.836, 5.454, 10.346], [12.082, 4.188, 2.218], [4.186, 1.709, 3.597], [0.681, 5.649, 11.174], [0.66, 12.237, 8.637], [9.036, 3.201, 7.845], [6.812, 4.337, 4.536], [5.708, 3.775, 6.525], [11.585, 0.737, 0.352], [6.195, 5.809, 7.98], [4.608, 11.912, 8.877], [6.457, 10.401, 5.469], [0.701, 1.997, 7.8], [4.099, 2.183, 12.135], [2.064, 11.895, 5.74], [7.319, 9.136, 1.007], [3.54, 0.665, 7.133], [8.22, 4.349, 11.082], [0.334, 2.117, 11.443], [8.028, 11.285, 1.756], [8.891, 0.664, 5.565], [2.184, 11.518, 1.681], [6.751, 0.325, 8.591], [1.391, 8.652, 4.851], [0.467, 6.392, 7.892], [6.706, 3.482, 2.346], [12.17, 8.603, 7.97], [1.883, 9.41, 2.687], [8.419, 6.422, 7.673], [9.901, 2.73, 5.764], [6.645, 6.482, 3.717], [1.494, 9.997, 8.418], [9.837, 4.095, 2.287], [10.05, 10.702, 10.514], [2.427, 9.374, 10.486], [10.684, 7.905, 2.681], [7.796, 11.409, 10.242], [2.804, 6.236, 8.162], [11.878, 9.236, 5.777], [10.016, 8.255, 4.869], [8.336, 8.673, 8.074], [11.613, 10.931, 12.24], [11.121, 10.02, 1.85], [8.651, 2.147, 2.317], [6.873, 9.362, 9.784], [6.817, 2.715, 8.331], [9.443, 5.076, 9.22], [5.351, 1.832, 1.595], [11.437, 11.8, 3.332], [11.878, 2.858, 9.495], [2.898, 2.66, 8.141], [11.748, 5.153, 9.455], [4.807, 8.802, 6.071], [1.648, 0.412, 10.656]]}}, "structure_relaxed_by_dft": {"cubic_cell_side_angstrom": 12.465, "positions_angstrom": {"H": [[8.848, 12.066, 0.498], [12.1, 8.573, 11.561], [10.453, 7.529, 10.173], [7.049, 1.549, 11.005], [9.607, 10.19, 1.771], [2.823, 6.733, 1.266], [3.821, 4.879, 0.638], [7.689, 8.347, 2.208], [7.73, 7.435, 4.186], [9.504, 7.396, 1.901], [7.108, 11.83, 11.521], [8.815, 7.288, 11.184], [3.496, 6.432, 11.197], [10.032, 6.3, 0.166]], "Si": [[12.256, 2.922, 5.846], [6.775, 0.06, 6.3], [9.094, 4.458, 4.476], [8.459, 2.037, 11.022], [4.015, 3.535, 10.197], [1.347, 11.002, 11.918], [3.114, 5.378, 4.606], [5.293, 10.828, 3.485], [8.684, 9.76, 6.008], [2.863, 3.502, 3.282], [0.741, 3.994, 0.276], [0.502, 0.715, 2.262], [5.658, 6.648, 11.979], [1.061, 6.388, 4.557], [4.276, 11.05, 0.319], [2.704, 9.764, 6.392], [0.012, 6.407, 2.529], [10.137, 11.583, 6.659], [4.592, 7.257, 4.29], [9.334, 1.19, 0.466], [10.308, 8.747, 9.329], [3.448, 4.472, 6.751], [2.906, 3.731, 0.961], [3.36, 12.132, 3.748], [5.033, 8.794, 0.575], [1.573, 7.555, 1.291], [9.913, 1.67, 9.272], [7.55, 7.968, 11.546], [4.183, 8.888, 2.708], [6.839, 5.779, 1.44], [9.175, 0.137, 3.396], [4.562, 9.518, 9.477], [8.972, 5.35, 0.618], [10.795, 12.05, 8.84], [9.884, 6.154, 5.81], [12.16, 11.543, 5.484], [0.727, 2.64, 3.673], [0.953, 7.87, 11.568], [3.885, 0.098, 11.029], [5.941, 12.099, 1.572], [12.098, 5.33, 6.028], [4.63, 7.641, 8.048], [5.145, 1.551, 5.662], [6.157, 4.507, 9.962], [2.735, 5.45, 10.341], [12.099, 4.134, 2.27], [4.268, 1.738, 3.528], [0.586, 5.648, 11.177], [0.639, 12.256, 8.664], [8.975, 3.18, 7.846], [6.787, 4.358, 4.552], [5.69, 3.813, 6.557], [11.591, 0.795, 0.383], [6.194, 5.812, 8.001], [4.597, 11.892, 8.883], [6.479, 10.375, 5.447], [0.716, 2.01, 7.832], [4.086, 2.162, 12.116], [2.095, 11.897, 5.697], [7.315, 9.192, 1.039], [3.529, 0.668, 7.12], [8.246, 4.346, 11.093], [0.321, 2.146, 11.436], [8.035, 11.322, 1.742], [8.863, 0.668, 5.597], [2.198, 11.492, 1.657], [6.74, 0.332, 8.595], [1.415, 8.633, 4.843], [0.437, 6.419, 7.881], [6.682, 3.537, 2.357], [12.146, 8.64, 7.926], [1.913, 9.381, 2.679], [8.411, 6.455, 7.652], [9.9, 2.73, 5.78], [6.672, 6.494, 3.689], [1.484, 10.018, 8.406], [9.855, 4.031, 2.312], [10.012, 10.699, 10.528], [2.383, 9.399, 10.489], [10.68, 7.884, 2.657], [7.766, 11.401, 10.247], [2.77, 6.224, 8.151], [11.897, 9.253, 5.718], [10.03, 8.255, 4.847], [8.338, 8.699, 8.081], [11.546, 10.98, 12.266], [11.121, 10.022, 1.874], [8.588, 2.135, 2.355], [6.871, 9.338, 9.816], [6.748, 2.737, 8.382], [9.406, 5.067, 9.188], [5.436, 1.844, 1.521], [11.43, 11.822, 3.319], [11.853, 2.883, 9.486], [2.927, 2.672, 8.155], [11.695, 5.178, 9.431], [4.806, 8.804, 6.079], [1.637, 0.43, 10.676]]}}, "run_times": ["melt and quenches on learned NEPs in LAMMPS, and an anneal on PET-MAD-S 1.6, 6 runs (105 to 112 atoms): 5,459 to 7,091 s each on 4 vCPUs (AMD EPYC).", "r²SCAN+rVV10 relaxation in VASP, 6 runs (105 to 112 atoms): 245 to 587 s each on 16 vCPUs (AMD EPYC, Intel Xeon).", "r²SCAN response to a field in VASP, 2 runs (106 to 112 atoms): 857 to 1,453 s each on 16 vCPUs (AMD EPYC).", "r²SCAN+rVV10 force constants in VASP, 2 runs (106 to 112 atoms): 411 to 519 s each on 16 vCPUs (AMD EPYC).", "r²SCAN+rVV10 elastic constants in VASP, 6 runs (105 to 112 atoms): 359 to 857 s each on 16 vCPUs (AMD EPYC, Intel Xeon).", "HSE06 levels in VASP, 4 runs (106 to 112 atoms): 46 to 101 s each on 16 vCPUs (AMD EPYC, Intel Xeon).", "r²SCAN optical spectrum in VASP, 4 runs (106 to 112 atoms): 197 to 535 s each on 16 vCPUs (AMD EPYC).", "r²SCAN response to a field in VASP, with no result, 2 runs: 39 to 78 s each on 16 vCPUs (AMD EPYC)."]}